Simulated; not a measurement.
{"formula": "TlV(SO4)2", "space_group": "R-3", "property": "Bader charges", "method": {"name": "r²SCAN+U (U = 1 eV on V), with Bader's analysis of the density", "program": "our DFT code", "known_error": "In our tests on over 100 crystals, our DFT code's and VASP's mean charges of an element differed by 0.01 e in the median, and by about 0.3 e at most, in perchlorates, where our DFT code's match a calculation with all the electrons."}, "notes": ["A Bader charge is not an oxidation state: in a salt it's usually smaller, and in an alloy it also counts how the atoms share the space.", "Our own script averages the atoms' charges, and gives any maximum of the density on a bond between two like atoms of a non-metal or metalloid to those atoms.", "The values leave out spin–orbit coupling.", "The remaining notes are on the crystal's structure and ground state.", "In our tests on oxides, the gap in r²SCAN with a U missed measured ones by 0.5 eV on average, and was about as often too wide as too narrow.", "r²SCAN+U can choose the wrong magnetic order, or give one to a crystal that really has none."], "caution": "The crystal's structure or ground state is in some doubt; see the notes after the results.", "structure": {"cell": {"a": 4.839, "c": 24.773}, "sites": [["Tl", "3a", 0, 0, 0], ["V", "3b", 0, 0, 0.5], ["S", "6c", 0, 0, 0.2345], ["O", "6c", 0, 0, 0.2933], ["O", "18f", 0.0289, 0.3949, 0.881]], "relaxed_in": "r²SCAN+U (U = 1 eV on V)", "starting_structure": "a calculated one from the Alexandria database"}, "values": {"mean_charges_e": {"Tl": 0.89, "V": 2.08, "S": 4.1, "O": -1.4}, "mean_basin_volumes_Å3": {"Tl": 30.7, "V": 8.0, "S": 3.5, "O": 15.0}}, "ground_state": {"method": "r²SCAN+U", "program": "our DFT code", "energy_above_hull_meV_per_atom": 0, "magnetic_order": "ferromagnetic", "kind_of_order_is_decided_in_this_method": false}, "repeats": [{"of": "Bader's analysis", "report": ["The program critic2 divided VASP's r²SCAN+U density of our DFT code's structure among the atoms by Bader's method.", "VASP can't search for the lowest filling of the d orbitals, so it was started from the one that our DFT code found, and kept that.", "Bader charges, in e, as each element's mean: Tl +0.89, V +2.08, S +3.88 and O −1.34.", "Against calculations with all electrons, VASP's density in such compounds gives a charge that is about 0.2 e too small for S."]}], "notes_on_the_results": {"notes": ["The remaining notes are on the crystal's structure and ground state.", "The magnetic order is undecided, since the lowest states are too close to rank with confidence."]}, "run_times": {"this_property": ["Our DFT code, r²SCAN+U single point with Bader charges (12 atoms, 256 k-points, spin-polarised): 14 s on 16 vCPUs (AMD EPYC)."]}}